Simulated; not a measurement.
{"formula": "PdB2S4O16", "space_group": "P-1", "property": "refractive index and optical absorption", "method": {"name": "r²SCAN+rVV10 by independent particles, moved to HSE06's gap, without excitons, local fields, phonons or spin–orbit coupling", "program": "dft", "known_error": "In our tests on 54 crystals with direct gaps over 1.2 eV, it missed the refractive index measured below the gap by 3% on average, while Abbe numbers were about a quarter too high, and absorption near the edge was often only half the measured."}, "notes": ["If this gap lies between the filled and the empty d levels of Pd, excitations within that shell can absorb light far below it.", "The onsets share the error of HSE06's gap. We have no test on such crystals, and in our tests on nine compounds of Pd, Pt or Ir without moments, none an oxide, fluoride or chloride, HSE06 missed the measured gap by 0.3 eV on average, either way.", "Coordinates of k are in the reciprocal axes of the conventional cell.", "The remaining notes are on the crystal's structure and ground state.", "In our tests on compounds of Rh, Ir, Pd, Pt or Au with oxygen or a halogen, the gap in r²SCAN+rVV10 was typically 30 to 50% narrower than HSE06's, which may itself be too wide."], "caution": "Some of these results are doubtful; see the notes after them.", "values": {"refractive_index_at_long_wavelengths": 1.64, "electronic_permittivity": 2.69, "refractive_index_at_589_nm": 1.65, "refractive_index_at_589_nm_by_polarisation": {"at 35° from a": 1.61, "at 7° from b": 1.66, "at 32° from c": 1.69}, "birefringence_at_long_wavelengths": 0.067, "birefringence_at_589_nm": 0.077, "abbe_number": 57, "onset_of_direct_absorption_at_1_per_μm_eV": 5.3, "onset_above_band_gap_eV": 1.63, "onset_of_direct_absorption_at_10_per_μm_eV": 5.59, "direct_absorption_at_589_nm_per_μm": 0, "efficiency_of_an_ideal_solar_cell_0.5_μm_thick_by_direct_absorption_percent": 0.1}, "structure": {"cell": {"a": 5.294, "b": 7.163, "c": 7.909, "alpha": 73.63, "beta": 78.81, "gamma": 92.91}, "sites": [["Pd", "1a", 0, 0, 0], ["B", "2i", 0.1022, 0.2787, 0.4781], ["S", "2i", 0.0754, 0.4266, 0.7605], ["S", "2i", 0.2669, 1.0117, 0.3128], ["O", "2i", 0.0639, 0.0832, 0.2145], ["O", "2i", 0.1158, 0.4369, 0.3119], ["O", "2i", 0.1074, 0.7366, 0.109], ["O", "2i", 0.168, 0.8069, 0.4468], ["O", "2i", 0.2147, 0.3568, 0.6038], ["O", "2i", 0.2818, 0.1398, 0.4364], ["O", "2i", 0.2648, 0.5151, 0.8257], ["O", "2i", 0.5152, 1.0035, 0.2128]], "relaxed_in": "r²SCAN+rVV10", "starting_structure": "a guess, made by putting other elements into another crystal's structure, and relaxing or resizing it with learned potentials"}, "ground_state": {"method": "r²SCAN+rVV10", "program": "dft", "energy_above_hull_meV_per_atom": 6, "magnetic_order": "none"}, "notes_on_the_results": {"notes": ["Every transition is moved up by 1.86 eV, which makes the least direct gap 3.67 eV, as in HSE06. That is also its band gap.", "The transition across r²SCAN+rVV10's least direct gap, at the zone-boundary point k = (0.5, 0, 0.5), is forbidden or nearly so: its Kane energy 2|p|²/m is under 0.01 eV. No transition at that point up to 3.0 eV higher has a mean Kane energy of 1 eV.", "Direct absorption that is under 1 per μm, but can still matter in a thick piece, begins at the least direct gap of 3.67 eV.", "Some polarisation reaches 1 per μm at 4.43 eV, but from 4.51 to 5.28 eV none does, and only at 7.93 eV do they all. The first polarisation lies at 47° from c and the last at 33° from a, 74° apart. In between, the strongest absorption falls back to 0.00 per μm, at 4.76 eV.", "Up to 11 eV, the mean ε₂, smoothed, has peaks of 1.2 at 5.9 eV, 0.98 at 6.5 eV and 0.73 at 7.6 eV.", "The shift exceeds the gap that it corrects, so the strength of the absorption near the edge is uncertain. Local fields would lower the index and the absorption most for light polarised perpendicular to its layers. In our tests on four layered semiconductors, that index less the one within the layers was 0.2 to 0.6 too high, so a large birefringence may be half the real one, and a small one many times too small or of the wrong sign.", "A weaker band lies below the main absorption, and the onset at 1 per μm may be either's."]}, "run_times": {"this_property": ["HSE06 single point with band energies (23 atoms, 45 k-points, bands at 8 k-points): 41 s on 16 vCPUs (AMD EPYC).", "r²SCAN+rVV10 single point with independent-particle optics, 2 runs (23 atoms, 60 k-points): 15 s (1 k-point for the optics, 37 empty bands) and 4.8 min (69 empty bands) on 16 vCPUs (AMD EPYC).", "Together these used 92 vCPU-minutes."]}}